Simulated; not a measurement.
{"formula": "Dy3Si3O10F", "space_group": "P2_1/c", "property": "band gap", "method": {"name": "HSE06, without phonons or spin–orbit coupling", "program": "our DFT code"}, "notes": ["Real 4f levels can lie within the gap, and absorb light below it.", "Coordinates of k are in the reciprocal axes of the conventional cell.", "The remaining notes are on the crystal's structure and ground state.", "Dy is calculated as trivalent, with its 4f electrons held in the core, so their moment and levels are left out. Its PAW file is pslibrary's, regenerated with an added f projector that was set by agreement with VASP."], "structure": {"cell": {"a": 7.321, "b": 11.137, "c": 11.919, "beta": 120.31}, "sites": [["Dy", "4e", 0.0951, 0.2287, 0.1886], ["Dy", "4e", 0.2435, 0.0319, 0.981], ["Dy", "4e", 0.305, 0.098, 0.5043], ["Si", "4e", 0.2145, 0.5377, 0.2084], ["Si", "4e", 0.2165, 0.5868, 0.7408], ["Si", "4e", 0.3782, 0.745, 0.1107], ["O", "4e", 0.0063, 0.6044, 0.1926], ["O", "4e", 0.0113, 0.1448, 0.8032], ["O", "4e", 0.1505, 0.0242, 0.1377], ["O", "4e", 0.1542, 0.0889, 0.6297], ["O", "4e", 0.2139, 0.6799, 0.4836], ["O", "4e", 0.3032, 0.6088, 0.1226], ["O", "4e", 0.3499, 0.5503, 0.8919], ["O", "4e", 0.3883, 0.6778, 0.732], ["O", "4e", 0.3966, 0.2271, 0.3809], ["O", "4e", 0.3968, 0.522, 0.3612], ["F", "4e", 0.2548, 0.2151, 0.0603]], "relaxed_in": "r²SCAN", "starting_structure": "a measured one from the Crystallography Open Database"}, "values": {"band_gap_eV": 7.0, "gap_type": "indirect, but nearly direct", "valence_top_at": "zone-boundary point k = (0.5, 0, 0)", "conduction_bottom_at": "Γ", "least_direct_gap_eV": 7.01, "least_direct_gap_at": "Γ"}, "ground_state": {"method": "r²SCAN", "program": "our DFT code", "energy_above_hull_meV_per_atom": 0, "band_gap_eV": 5.89, "magnetic_order_without_4f_moments": "none"}, "notes_on_the_results": {"on_the_method": {"known_error": "In our tests on 19 crystals other than halides to which it gave over 6 eV, HSE06 missed the measured gap, mostly an edge of absorption, by 0.65 eV on average, and was usually too narrow."}}, "run_times": {"this_property": ["Our DFT code, HSE06 single point with band energies (68 atoms, 8 k-points, bands at 5 k-points): 10 min on 32 vCPUs (AMD EPYC)."]}}